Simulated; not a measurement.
{"formula": "GdRu4Sn6", "space_group": "I-42m", "property": "altermagnetism and spin splitting", "method": {"name": "r²SCAN", "program": "dft", "known_error": "Its classing of a given order agreed with a second analysis for all 137 antiferromagnets in our tests, so it is as sure as the calculated order and structure."}, "notes": ["These values belong to the calculated collinear order, which may well not be the real one, and another order would have others.", "The values leave out spin–orbit coupling.", "The remaining notes are on the crystal's structure and ground state.", "r²SCAN can choose the wrong magnetic order in a metal."], "caution": "The crystal's structure or ground state is in some doubt; see the notes after the results.", "values": {"is_altermagnet": false, "largest_spin_moment_within_a_sphere_μB": 7.11}, "structure": {"cell": {"a": 6.876, "c": 9.801}, "sites": [["Gd", "2a", 0, 0, 0], ["Ru", "8i", 0.1737, 0.1737, 0.4224], ["Sn", "4c", 0, 0.5, 0], ["Sn", "8i", 0.175, 0.175, 0.7058]], "relaxed_in": "r²SCAN", "starting_structure": "a calculated one from the Materials Project"}, "ground_state": {"method": "r²SCAN", "program": "dft", "energy_above_hull_meV_per_atom": 0, "magnetic_order": "antiferromagnetic", "kind_of_order_is_decided_in_this_method": false}, "notes_on_the_results": {"notes": ["In the calculated order, spins are opposed in all of the Gd–Gd pairs at 6.88 Å and in half at 6.90 Å. The real crystal's pattern can be another.", "It isn't an altermagnet, since a translation takes one spin's atoms to the other's, which makes the two spins' bands the same at every k-point. None of the orders that were searched is one.", "The remaining notes are on the crystal's structure and ground state.", "The magnetic order is undecided, since the lowest states are too close to rank with confidence."]}}